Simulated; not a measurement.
{"formula": "Hf", "space_group": "P6/mmm", "property": "surface energy and work function", "of": {"face": "(0 0 0 1)", "termination": "half a plane of Hf, with 2 Hf at 1.54 Å beneath it as cut"}, "method": {"name": "r²SCAN on a slab", "program": "dft", "known_error": "In our r²SCAN tests, work functions were 0.2 eV too low on average and up to 0.7 (37 faces of 16 crystals), and five elements' mean surface energies within 21% of measurement; compounds' are untested."}, "notes": ["The surface stress is rough: in our test on one face of a metal, it went from 0.8 to 1.9 N/m with the mesh and the thickness.", "The cut leaves half of one plane on each side, and a face that ends in a whole plane can have very different values.", "The cut breaks 42.0 Hf–Hf (3.09 to 3.26 Å) bonds per nm², for the two new faces together.", "The slab is bare and stoichiometric. A learned potential (PET-OMat) chose its cut and starting positions, from which r²SCAN relaxed it. A reconstruction may have been missed, and no other thickness was tried.", "The values leave out spin–orbit coupling."], "values": {"surface_energy_J_per_m2": 2.24, "work_function_eV": 3.56, "tensile_surface_stress_averaged_over_directions_N_per_m": 1.2, "outer_atoms_move_out_from_slab_middle_A": {"Hf": -0.28}}, "measured": ["Measured on Hf (P63/mmc): work function 3.53 eV (thermal work function, thermionic).", "Measured on Hf (P63/mmc): work function 3.9 eV (commercially pure, 0.2-3% Zr).", "Measured on Hf (hcp, P63/mmc): work function 3.9 eV (photoemission)."], "structure": {"cell": {"a": 4.974, "c": 3.089}, "sites": [["Hf", "1a", 0, 0, 0], ["Hf", "2d", "1/3", "2/3", 0.5]], "relaxed_in": "r²SCAN", "starting_structure": "a calculated one from the Open Quantum Materials Database", "slab": {"atoms": 30, "thickness_A": 15.4, "surface_cell": {"a": 4.97, "b": 8.61, "gamma": 90.0}}}, "ground_state": {"method": "r²SCAN", "program": "dft", "energy_above_hull_meV_per_atom": 34, "magnetic_order": "none"}, "notes_on_the_results": {"notes": ["Another cut of this face gives 2.21 J/m², as the mean of its two sides.", "The remaining notes are on the crystal's structure and ground state.", "Another structure of this formula, a measured one (COD 1539076) in space group P6_3/mmc, lies 34 meV per atom below the crystal."]}, "run_times": {"this_property": ["The learned potential PET-OMat, first guess at the structure, which DFT may not use (3 atoms): 7 s on 4 vCPUs (Intel Xeon).", "The learned potential PET-OMat, screening and relaxations of candidate slabs, 4 runs (at most 112 atoms): from 23 s (1 face) to 1.9 min (11 faces) on 16 vCPUs, summing to 3.2 min.", "r²SCAN relaxation in a fixed cell, 4 runs (cell with vacuum): from 17 s (15 atoms, 64 k-points, 6 steps) to 2.1 min (30 atoms, 40 k-points, 6 steps) on 16 vCPUs (AMD EPYC), summing to 3.5 min.", "r²SCAN single point, 4 runs: from 15 s (6 atoms, 1,617 k-points) to 76 s (30 atoms, 77 k-points, cell with vacuum) on 16 vCPUs (AMD EPYC), summing to 2.5 min.", "r²SCAN single point, 4 runs: from 16 s (3 atoms, 2,541 k-points) to 53 s (15 atoms, 121 k-points, cell with vacuum) on 4 vCPUs (AMD EPYC), summing to 2.3 min.", "Together these used 2.6 vCPU-hours.", "These runs were for 4 cuts of its faces together."]}}